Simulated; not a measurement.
{"formula": "NbCo2", "space_group": "Fd-3m", "property": "optical response and colour of a metal", "method": {"name": "r²SCAN", "program": "dft", "known_error": "In our tests on 21 metals, its reflectance near 633 nm missed the measured one by 4 percentage points in the median, but by 19 to 28 in copper, TiN and AuAl₂, and in an earlier test by 38 in VN."}, "notes": ["The spectrum is that of independent particles, without local fields or spin–orbit coupling. The free electrons' damping isn't calculated, but taken as 0.1 eV. The transitions between bands are smeared by 0.1 eV, and their lifetimes, which would smooth peaks and dips, are left out.", "A reflectance is a flat surface's at normal incidence, and the colour is that of its mirror reflection in daylight. They and ε are means over polarisations. The film is free-standing and has that mean ε, and the sunlight is AM1.5G. The sphere is far smaller than the wavelength, and a value for a range is a mean over photon energy. The dip is the lowest clear local minimum from 390 to 750 nm, and its place is only rough.", "These are the figures of the magnetic order that is given, and can change much with that order. The plasma energy and colour can be far off if the moments are false.", "The lowest plasmon is taken as the first energy at which ε₁ rises through zero with an ε₂ under 2, or under 5 if that zero is sharp. The strongest peak of energy loss can lie far higher. Over 8 eV ε₁ often grazes zero, so the plasmon can be many eV wide, and another zero could have counted. Its energy hasn't been tested against measurement.", "The remaining notes are on the crystal's structure and ground state.", "r²SCAN puts the magnetic metals Cr, Fe and Co too low in energy beside many of their compounds, so one that has been made can seem unstable, most of all where that element is among its competing phases.", "r²SCAN can give a metal moments that are too large, or that the real one lacks, and can choose the wrong order."], "structure": {"origin_choice": 2, "cell": {"a": 6.777}, "sites": [["Nb", "8a", 0.125, 0.125, 0.125], ["Co", "16d", 0.5, 0.5, 0.5]], "relaxed_in": "r²SCAN", "starting_structure": "a measured one from the Crystallography Open Database"}, "values": {"unscreened_plasma_energy_of_free_electrons_eV": 3.39, "lowest_plasmon_eV": 17.23, "interband_onset_eV": null, "reflectance_percent": {"450 nm": 57, "550 nm": 56, "633 nm": 60, "650 nm": 59}, "permittivity_at_633_nm": {"ε1": -1.3, "ε2": 28}, "dip_in_reflectance": {"wavelength_nm": 520, "reflectance_percent": 54}, "interband_ε2": {"0.5 eV": 130, "0.75 eV": 103, "1 eV": 59, "1.25 eV": 49, "1.5 eV": 32, "2 eV": 28, "3 eV": 29, "5 eV": 9.2}, "plasmonic_quality_−ε1/ε2_at_633_nm": 0.05, "colour_CIELAB": {"L*": 80, "a*": 4, "b*": 0, "C*": 4}, "sunlight_absorbed_by_an_opaque_piece_percent": 35, "daylight_through_a_10_nm_film_percent": 18, "absorption_of_a_small_sphere_in_water_um2_per_um3": {"400 to 700 nm": 10, "700 to 1350 nm": 3.7}, "mean_interband_ε2_from_800_to_2500_nm": 71}, "ground_state": {"method": "r²SCAN", "program": "dft", "energy_above_hull_meV_per_atom": 15, "magnetic_order": "ferromagnetic"}, "notes_on_the_results": {"notes": ["The mean ε₁ first rises through zero at 0.29 eV, but with an ε₂ of 158 that is too damped to count as a plasmon. The lowest zero that is sharp, or has little loss, is the plasmon at 17.23 eV.", "Up to 8 eV, the mean ε₂ of the transitions between bands has a local peak of 29 at 2.9 eV. It is already over 1 at 0.3 eV, the lowest energy that is looked at, so no onset is given. A clear window, in which it stays under 1 just above the plasmon, is looked for only where the plasmon lies under 5 eV.", "The absorption of a small sphere of it in water has no strong, clear peak between 0.5 and 5 eV, but rises to 54 μm² per μm³ by 5 eV. The sphere's plasmon needs ε₁ near −3.5 and a small ε₂."]}, "run_times": {"this_property": ["r²SCAN single point with independent-particle optics (6 atoms, 11×11×11 k-mesh, 56 empty bands, spin-polarised): 3.9 min on 4 vCPUs (AMD EPYC)."]}}